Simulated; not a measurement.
{"material": "amorphous SiO₂/largely crystalline HfO₂ with an oxide layer of 50% La and 50% Nb, at 10.9×10¹⁴ cations/cm²", "family": "thinner and thicker dipole layers between amorphous silica and largely crystalline hafnia", "design": {"dopant": "La", "codopant": "Nb", "share": 50, "cations": 12}, "added_cations_1e14_per_cm2": {"La": 5.44, "Nb": 5.44}, "method": "Learned potentials made this structure. NEP89 quenched the two films, and PET-MAD relaxed them, and then, with every mass set to 25 u, melted the middle of the stack at 5000 K, held it at 3200 K for 4.5 ps, cooled it to 1400 K in 9 ps and then to 100 K, and relaxed it. r²SCAN at 500 eV (PAW, Γ point, dipole correction) then relaxed it for up to 12 steps, towards 0.12 eV/Å. Atoms tagged 0 stayed where the potentials put them, and those tagged 2 moved as one body. The undoped stacks' and crystalline oxides' values were calculated beforehand in the DFT code, with the same PAW files. A threshold shift is the vacuum step of a blank, which is the same stack with a layer of HfO₂, less this stack's. The blank's layer has as many cations as this one. What HSE06 adds to the blank is taken from a blank with eight. No cell was tested for whether bonds still join the silica to the hafnia.", "check_against_measurements": "At this dose the method failed its check. With La, Al and Y, mean shifts from the blank were 0.37 V off, where predicting no shift gives 0.29, though the three came out in the measured order. From the stack with no layer, which wasn't the check's zero, they were 0.20 V off. The measured values were interpolated or scaled from other doses, and the other elements and quantities are unchecked at this one. Measured with La alone, in other stacks: −55 mV for each 10¹⁴/cm² (Suarez-Segovia et al., IEEE Electron Device Letters), and −0.35 V from a cap of unknown dose (Sato et al., VLSI Symposium 2008). No measured shift was compared for Nb.", "limits": "There is no silicon channel, gate metal or fixed charge, and the layer was put at the interface by hand. The potentials have no explicit long-range electrostatics. PET-MAD's energies favour large dipoles more than r²SCAN's do, so it probably exaggerates differences between layers. The slab's free faces can set its gap. The melt's height is fixed by an assumed volume for each oxide, which the added thickness mostly repeats.", "note": "This is one small glass. Its step scatters from glass to glass by 0.6 to 1.2 V, depending on the layer, so only the mean of many is a prediction. A state's shares are as the DFT code divides it among the atoms, and another division would give other shares.", "zero_of_the_shifts": "The blank only adds HfO₂ to HfO₂, which should shift nothing, yet its vacuum step lies 0.41 ± 0.05 V from that of the stack with no layer, for an unknown cause. So the zero of these shifts is unsure by about that much, and those from the blank were mostly more negative than the measured ones.", "threshold_shift_of_all_cells_V": {"mean": -0.447, "standard_error": 0.075, "cells": 128, "mean_from_the_stack_with_no_layer": -0.037}, "r2SCAN": {"vacuum_step_hafnia_less_silica_eV": -0.944, "slab_gap_eV": 3.208, "highest_filled_state_shares": {"Si": 0.0, "O": 0.95, "Hf": 0.05, "Nb": 0.0, "La": 0.0}, "lowest_empty_state_shares": {"Si": 0.01, "O": 0.33, "Hf": 0.04, "Nb": 0.59, "La": 0.04}, "threshold_shift_V": -0.899, "largest_force_left_eV_per_angstrom": 0.1, "dopants": {"La": {"effective_coordination_number": 6.25, "oxygen_bond_angstrom": 2.459, "share_of_its_oxygens_on_Si": 0.17, "share_of_its_oxygens_on_Hf": 0.47}, "Nb": {"effective_coordination_number": 4.47, "oxygen_bond_angstrom": 1.909, "share_of_its_oxygens_on_Si": 0.17, "share_of_its_oxygens_on_Hf": 0.48}}, "Si_O_Si_bridges": 44, "oxygens_on_one_Si": 8, "O_O_bonds": 0}, "structure_from_the_learned_potentials": {"cell_angstrom": [10.5, 10.5, 31.0], "elements": "Si O O O O Si O Si O O O O O O O O Si O O O O Si Si O Si Si Si Si O O O O O O O O O Si O O O Si Si O O O Si O Si Si Si Si O O Si O O O O O O O Si Si O O Si Si O Si O O Hf O O O Hf O O Hf O Hf Hf Hf O O O Hf Hf Hf O O O O O O O O O O O Hf O Hf Hf O O O Hf Hf O Hf O Hf O O O O O Hf Hf O O O O O Hf O O O O Hf Hf O Hf O O O O O O O Hf Hf O O O O Nb Nb La O O O La Nb La O O O O O O O O La Nb O O O Nb O La La O O O Nb O O", "tags": "111110011001101000000000011101110111111111001001100110110110101100000001212111111121211212121212122122221121111111212222212221112212211122221222111111111111111111111111111111111111", "positions_angstrom": [[2.776, 0.396, 10.887], [5.031, 6.457, 11.515], [7.273, 8.751, 17.814], [2.436, 10.322, 12.367], [5.92, 2.32, 11.172], [8.188, 0.898, 6.713], [1.486, 5.811, 5.064], [4.348, 2.615, 11.583], [10.315, 6.728, 11.266], [5.612, 6.841, 7.061], [10.018, 4.666, 8.324], [7.07, 9.952, 13.342], [1.273, 1.489, 14.655], [2.063, 1.444, 7.684], [9.045, 8.846, 10.024], [3.98, 1.221, 5.736], [5.26, 0.381, 6.306], [0.76, 6.857, 7.38], [5.217, 0.581, 7.907], [10.128, 4.132, 5.817], [8.543, 2.496, 7.04], [6.962, 6.324, 7.859], [1.515, 7.2, 5.973], [6.756, 0.891, 5.901], [4.861, 9.972, 9.015], [1.423, 6.596, 11.036], [9.616, 1.65, 10.882], [8.595, 10.127, 12.828], [9.312, 0.175, 5.739], [4.088, 4.172, 11.328], [9.813, 9.404, 18.491], [2.314, 5.84, 12.208], [3.102, 7.544, 6.187], [3.121, 1.956, 10.744], [6.904, 4.695, 11.749], [4.17, 2.158, 13.094], [6.322, 9.43, 9.589], [0.08, 1.7, 13.601], [1.662, 10.429, 9.843], [10.261, 1.507, 9.381], [6.484, 5.682, 9.293], [7.178, 3.121, 11.845], [1.259, 4.335, 5.778], [4.125, 8.691, 8.322], [1.607, 5.814, 9.636], [7.865, 5.227, 6.994], [2.407, 1.551, 6.054], [9.221, 8.653, 12.613], [2.534, 8.708, 12.621], [0.943, 5.465, 8.201], [9.067, 4.085, 7.072], [7.798, 9.144, 9.003], [7.199, 2.833, 13.487], [0.387, 9.993, 7.603], [9.073, 7.785, 11.255], [8.655, 0.448, 11.425], [1.448, 0.438, 5.358], [8.575, 2.894, 11.024], [4.151, 5.214, 13.866], [7.754, 7.709, 8.292], [0.338, 1.769, 11.979], [8.077, 10.421, 8.058], [6.476, 5.99, 10.897], [3.959, 5.455, 12.281], [0.643, 8.482, 5.421], [5.111, 9.277, 5.982], [0.287, 9.986, 5.98], [4.492, 8.036, 6.865], [2.027, 2.975, 5.32], [0.948, 0.635, 8.604], [1.867, 4.512, 7.281], [0.781, 0.704, 17.233], [8.487, 9.834, 24.397], [7.715, 3.154, 18.512], [4.606, 9.827, 25.884], [6.151, 4.536, 20.108], [9.831, 1.249, 21.788], [3.541, 4.268, 20.141], [8.558, 1.203, 20.216], [6.26, 4.448, 17.968], [8.835, 4.437, 20.545], [5.766, 8.338, 21.995], [0.652, 1.072, 25.494], [2.632, 7.913, 21.378], [7.372, 1.085, 24.114], [9.147, 9.891, 22.283], [7.16, 4.274, 16.057], [5.904, 1.08, 25.508], [7.541, 6.076, 20.636], [3.244, 6.318, 24.403], [3.413, 9.687, 22.255], [1.797, 9.82, 25.922], [8.828, 6.282, 22.309], [4.606, 6.321, 25.885], [3.427, 6.252, 22.277], [1.799, 6.317, 25.922], [7.544, 8.095, 20.949], [7.052, 6.333, 25.936], [1.801, 2.818, 25.921], [1.022, 4.682, 20.077], [4.656, 4.577, 23.92], [0.654, 8.07, 25.499], [4.652, 1.075, 23.922], [0.653, 4.57, 25.498], [2.039, 2.854, 20.595], [2.93, 9.909, 18.276], [4.609, 2.829, 25.877], [0.619, 2.996, 22.032], [7.332, 2.778, 20.608], [9.762, 8.088, 21.65], [5.835, 1.439, 19.795], [4.73, 1.071, 21.726], [5.409, 10.499, 17.652], [10.406, 4.922, 21.854], [9.899, 1.084, 23.91], [3.332, 2.809, 22.244], [9.904, 8.078, 23.915], [4.656, 8.069, 23.925], [9.856, 9.833, 25.868], [5.903, 4.58, 25.51], [8.49, 6.333, 24.403], [6.134, 10.243, 22.03], [7.374, 8.081, 24.117], [7.052, 2.831, 25.93], [7.049, 9.831, 25.927], [7.428, 6.125, 18.515], [4.746, 4.61, 21.794], [5.833, 2.822, 22.003], [2.126, 1.07, 24.106], [9.858, 6.328, 25.876], [1.851, 3.057, 18.361], [8.488, 2.834, 24.399], [3.242, 9.821, 24.405], [0.846, 6.74, 21.942], [1.105, 10.229, 19.038], [0.939, 9.024, 20.749], [9.901, 4.582, 23.914], [2.13, 8.068, 24.113], [7.374, 4.587, 24.119], [2.126, 4.569, 24.108], [8.514, 2.663, 22.315], [9.86, 2.83, 25.87], [5.905, 8.077, 25.512], [3.242, 2.821, 24.4], [2.376, 3.752, 15.592], [9.579, 6.828, 16.902], [4.165, 10.24, 10.416], [4.41, 5.598, 17.875], [1.358, 2.521, 16.602], [8.812, 7.794, 18.196], [7.715, 0.568, 18.143], [3.097, 7.84, 16.299], [7.718, 1.475, 15.909], [2.509, 7.064, 19.465], [4.787, 8.15, 17.854], [8.249, 2.994, 15.151], [9.804, 4.692, 18.288], [6.081, 6.182, 22.035], [2.088, 8.07, 11.185], [9.999, 3.154, 16.507], [4.573, 8.128, 20.458], [9.51, 6.932, 19.823], [1.435, 5.517, 17.387], [7.624, 7.075, 11.254], [3.2, 1.49, 16.642], [4.522, 2.864, 15.062], [4.257, 1.227, 18.323], [9.542, 0.441, 13.865], [9.792, 3.08, 13.967], [5.85, 8.102, 15.47], [5.477, 9.197, 14.133], [3.348, 1.263, 20.085], [2.258, 6.177, 15.08], [2.254, 9.928, 15.673], [4.091, 8.398, 13.052], [4.524, 0.012, 14.913], [0.72, 1.259, 20.223], [2.676, 5.4, 18.748], [5.045, 2.864, 17.624], [1.659, 8.287, 13.904]]}, "structure_after_r2SCAN": {"cell_angstrom": [10.5, 10.5, 31.0], "elements": "Si O O O O Si O Si O O O O O O O O Si O O O O Si Si O Si Si Si Si O O O O O O O O O Si O O O Si Si O O O Si O Si Si Si Si O O Si O O O O O O O Si Si O O Si Si O Si O O Hf O O O Hf O O Hf O Hf Hf Hf O O O Hf Hf Hf O O O O O O O O O O O Hf O Hf Hf O O O Hf Hf O Hf O Hf O O O O O Hf Hf O O O O O Hf O O O O Hf Hf O Hf O O O O O O O Hf Hf O O O O Nb Nb La O O O La Nb La O O O O O O O O La Nb O O O Nb O La La O O O Nb O O", "tags": "111110011001101000000000011101110111111111001001100110110110101100000001212111111121211212121212122122221121111111212222212221112212211122221222111111111111111111111111111111111111", "positions_angstrom": [[2.793, 0.518, 10.845], [5.058, 6.606, 11.377], [7.242, 9.201, 17.569], [2.45, 10.463, 12.332], [5.892, 2.44, 11.079], [8.188, 0.898, 6.713], [1.486, 5.811, 5.064], [4.325, 2.757, 11.48], [10.334, 6.803, 11.26], [5.612, 6.841, 7.061], [10.018, 4.666, 8.324], [7.139, 10.068, 13.346], [1.274, 1.913, 14.477], [2.063, 1.444, 7.684], [9.068, 8.893, 9.997], [3.98, 1.221, 5.736], [5.26, 0.381, 6.306], [0.76, 6.857, 7.38], [5.217, 0.581, 7.907], [10.128, 4.132, 5.817], [8.543, 2.496, 7.04], [6.962, 6.324, 7.859], [1.515, 7.2, 5.973], [6.756, 0.891, 5.901], [4.861, 9.972, 9.015], [1.434, 6.69, 11.0], [9.585, 1.741, 10.781], [8.649, 10.251, 12.803], [9.312, 0.175, 5.739], [4.08, 4.315, 11.201], [9.778, 9.878, 18.277], [2.371, 5.982, 12.16], [3.102, 7.544, 6.187], [3.128, 2.066, 10.621], [6.897, 4.797, 11.728], [4.115, 2.334, 12.995], [6.319, 9.424, 9.594], [0.052, 1.957, 13.446], [1.657, 10.481, 9.858], [10.238, 1.535, 9.293], [6.521, 5.685, 9.286], [7.152, 3.214, 11.777], [1.259, 4.335, 5.778], [4.125, 8.691, 8.322], [1.602, 5.848, 9.629], [7.865, 5.227, 6.994], [2.407, 1.551, 6.054], [9.267, 8.766, 12.595], [2.515, 8.836, 12.538], [0.943, 5.465, 8.201], [9.067, 4.085, 7.072], [7.797, 9.148, 9.0], [7.144, 2.944, 13.412], [0.387, 9.993, 7.603], [9.105, 7.872, 11.26], [8.671, 0.526, 11.37], [1.448, 0.438, 5.358], [8.516, 2.964, 10.905], [4.315, 5.396, 13.713], [7.754, 7.709, 8.292], [0.332, 1.932, 11.831], [8.077, 10.421, 8.058], [6.515, 6.087, 10.862], [4.006, 5.604, 12.15], [0.643, 8.482, 5.421], [5.111, 9.277, 5.982], [0.287, 9.986, 5.98], [4.492, 8.036, 6.865], [2.027, 2.975, 5.32], [0.948, 0.635, 8.604], [1.867, 4.512, 7.281], [0.783, 1.171, 17.026], [8.548, 10.368, 24.183], [7.738, 3.667, 18.292], [4.667, 10.362, 25.669], [6.178, 5.047, 19.888], [9.907, 1.778, 21.586], [3.582, 4.789, 19.935], [8.703, 1.788, 19.98], [6.272, 4.93, 17.737], [8.872, 4.957, 20.323], [5.805, 8.836, 21.794], [0.713, 1.607, 25.28], [2.66, 8.435, 21.16], [7.433, 1.62, 23.9], [9.202, 10.419, 22.056], [7.08, 4.622, 15.805], [5.964, 1.614, 25.294], [7.576, 6.586, 20.41], [3.305, 6.853, 24.189], [3.445, 10.198, 22.036], [1.858, 10.355, 25.707], [8.867, 6.8, 22.089], [4.667, 6.856, 25.671], [3.486, 6.795, 22.061], [1.86, 6.852, 25.708], [7.581, 8.612, 20.729], [7.112, 6.868, 25.721], [1.862, 3.353, 25.707], [1.062, 5.178, 19.846], [4.717, 5.112, 23.706], [0.715, 8.605, 25.284], [4.713, 1.61, 23.708], [0.714, 5.105, 25.283], [2.098, 3.361, 20.404], [2.925, 10.426, 18.167], [4.67, 3.364, 25.662], [0.675, 3.526, 21.826], [7.396, 3.304, 20.394], [9.785, 8.606, 21.42], [5.951, 1.914, 19.64], [4.839, 1.608, 21.528], [5.418, 10.98, 17.526], [10.439, 5.436, 21.633], [9.96, 1.619, 23.696], [3.396, 3.352, 22.043], [9.964, 8.613, 23.7], [4.717, 8.604, 23.711], [9.917, 10.368, 25.654], [5.964, 5.115, 25.296], [8.55, 6.868, 24.189], [6.186, 10.733, 21.878], [7.435, 8.616, 23.903], [7.113, 3.366, 25.716], [7.11, 10.366, 25.713], [7.437, 6.602, 18.286], [4.796, 5.131, 21.579], [5.906, 3.365, 21.811], [2.186, 1.605, 23.892], [9.919, 6.863, 25.662], [1.902, 3.489, 18.151], [8.548, 3.369, 24.185], [3.303, 10.356, 24.19], [0.883, 7.24, 21.717], [1.077, 10.713, 18.823], [0.95, 9.495, 20.517], [9.962, 5.116, 23.7], [2.191, 8.603, 23.899], [7.435, 5.122, 23.905], [2.187, 5.104, 23.894], [8.581, 3.194, 22.104], [9.921, 3.364, 25.656], [5.966, 8.612, 25.298], [3.303, 3.356, 24.185], [2.466, 4.147, 15.394], [9.567, 7.266, 16.677], [4.164, 10.308, 10.399], [4.391, 6.061, 17.61], [1.41, 2.963, 16.386], [8.787, 8.258, 17.943], [7.721, 1.0, 18.031], [3.06, 8.343, 16.211], [7.821, 1.83, 15.813], [2.568, 7.567, 19.244], [4.767, 8.64, 17.731], [8.281, 3.342, 15.024], [9.822, 5.188, 18.056], [6.136, 6.692, 21.83], [2.069, 8.182, 11.108], [10.032, 3.637, 16.241], [4.625, 8.646, 20.246], [9.514, 7.434, 19.584], [1.473, 5.94, 17.161], [7.655, 7.162, 11.251], [3.239, 1.883, 16.408], [4.667, 3.216, 14.878], [4.246, 1.71, 18.125], [9.633, 0.614, 13.777], [9.699, 3.313, 13.699], [5.805, 8.161, 15.344], [5.494, 9.298, 14.031], [3.469, 1.832, 19.91], [2.522, 6.555, 14.986], [2.232, 10.328, 15.432], [4.052, 8.477, 12.991], [4.581, 0.132, 14.809], [0.855, 1.706, 20.088], [2.69, 5.888, 18.554], [5.028, 3.349, 17.463], [1.61, 8.464, 13.806]]}, "run_times": ["melt and quench of 2 cells with the learned potential PET-MAD, 64 runs (180 atoms): 2,250 to 5,180 s each on 4 vCPUs (AMD EPYC, Intel Xeon).", "r²SCAN relaxation, 128 runs (180 atoms): 137 to 967 s each on 16 vCPUs (AMD EPYC, Intel Xeon).", "HSE06 single point, 4 runs (180 atoms): 591 to 1,078 s each on 16 vCPUs (AMD EPYC, Intel Xeon)."]}